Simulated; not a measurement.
{"formula": "PbUO4", "space_group": "Pbcm", "property": "dielectric response", "method": {"name": "r²SCAN perturbation theory, at 0 K", "program": "dft", "known_error": "In our tests of r²SCAN on salts of Pb or Bi, without spin–orbit coupling, the static permittivity was typically 17% from the measured one and up to 68% (12 crystals), and no electronic permittivity under 10 was compared with a measurement, but no tested crystal had Pa or a heavier actinide."}, "notes": ["The indices and the reflectance, at normal incidence, hold well below the gap and above the vibrations, and the polarisability is by Clausius and Mossotti's relation. A single permittivity is a mean over directions, and the single index and the reflectance follow from the mean electronic permittivity. The principal indices are listed lowest first, and the birefringence is their spread.", "Tensors have x along a and y in the plane of a and b, and a Born tensor is that of the atom at its site's listed position, with a row for each direction of the field. An element's sites are numbered in the structure's order.", "The listed frequencies are harmonic, at Γ and transverse, with each degenerate set given once. Stability away from Γ wasn't calculated.", "The remaining notes are on the crystal's structure and ground state.", "Where empty 5f levels set the gap, that in r²SCAN can be far narrower than a hybrid functional's, and we haven't tested it against measurement.", "With spin–orbit coupling a gap in r²SCAN is usually too narrow, so it needn't be nearer the real one than the gap without."], "values": {"static_permittivity": 34.4, "electronic_permittivity": 5.51, "ionic_permittivity": 28.9, "refractive_index": 2.35, "principal_refractive_indices": [2.322, 2.332, 2.385], "birefringence": 0.063, "reflectance_below_the_gap": 0.162, "electronic_polarisability_Å3_per_formula_unit": 13.2, "static_permittivity_tensor": [[24.2, 0, 0], [0, 27.6, 0], [0, 0, 51.5]], "electronic_permittivity_tensor": [[5.44, 0, 0], [0, 5.69, 0], [0, 0, 5.39]], "born_charges_e": [{"site": "Pb", "mean": 3.64, "tensor": [[4.18, -0.66, 0], [-0.04, 3.44, 0], [0, 0, 3.29]]}, {"site": "U", "mean": 6.48, "tensor": [[6.15, -0.07, -0.29], [-0.21, 6.93, 0.13], [-0.34, -0.09, 6.37]]}, {"site": "O1", "mean": -2.8, "tensor": [[-2.03, 0, 0], [0, -5.03, 0.06], [0, 0.08, -1.34]]}, {"site": "O2", "mean": -2.73, "tensor": [[-2.13, -0.55, 0], [-0.72, -1.41, 0], [0, 0, -4.65]]}, {"site": "O3", "mean": -2.3, "tensor": [[-3.09, -0.96, -1.2], [-1.09, -1.97, -0.44], [-1.26, -0.62, -1.83]]}], "infrared_active_frequencies_cm-1": [39, 47, 68, 71, 73, 94, 96, 96, 153, 155, 174, 193, 209, 217, 219, 220, 231, 241, 282, 283, 301, 329, 365, 379, 408, 413, 425, 617, 676, 693], "permittivity_that_each_adds": [11.3, 0.96, 1.49, 0.0, 0.46, 0.78, 0.24, 4.62, 0.15, 0.01, 0.01, 0.68, 0.13, 0.05, 0.91, 2.01, 0.03, 0.34, 0.14, 0.0, 0.08, 0.59, 0.08, 0.15, 0.28, 1.53, 0.97, 0.23, 0.59, 0.15], "other_optical_frequencies_cm-1": [36, 47, 49, 55, 63, 68, 69, 76, 86, 86, 125, 157, 185, 195, 204, 205, 215, 223, 228, 236, 245, 257, 280, 281, 290, 329, 334, 350, 363, 371, 424, 427, 443, 464, 646, 698, 718, 732, 743], "highest_polar_longitudinal_frequency_cm-1": 793}, "structure": {"cell": {"a": 5.586, "b": 7.98, "c": 8.248}, "sites": [["Pb", "4d", 0.4947, 0.2049, 0.25], ["U", "4a", 0, 0, 0], ["O", "4c", 0.8425, 0.25, 0], ["O", "4d", 0.1357, 0.0395, 0.25], ["O", "8e", 0.2963, 0.0863, 0.5782]], "relaxed_in": "r²SCAN", "starting_structure": "a calculated one from the Materials Project"}, "ground_state": {"method": "r²SCAN", "program": "dft", "energy_above_hull_meV_per_atom": 0, "magnetic_order": "none"}, "notes_on_the_results": {"notes": ["Of the 28.9 that the ions add to the mean permittivity, 11.3 comes from the vibration at 39 cm⁻¹ (kinetic energy 50% Pb, 31% U and 18% O) and 4.62 from that at 96 cm⁻¹ (55% Pb, 26% U and 19% O). The polar vibrations' mean frequency, weighted by what each adds and taken over inverse squares, is 57 cm⁻¹.", "The lowest optical vibration's kinetic energy is 99% Pb, and the highest one's 100% O.", "The structure's symmetry forbids piezoelectricity."]}, "run_times": {"this_property": ["r²SCAN DFPT Γ-point phonons, permittivity and Born charges with their ground state (24 atoms, 48 k-points, 192-point k-mesh for the field's response in a reduced basis): 17 min on 16 vCPUs (AMD EPYC)."]}}